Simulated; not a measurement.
{"formula": "TiNI", "space_group": "Pmmn", "property": "band gap", "method": {"name": "HSE06, without phonons or spin–orbit coupling, but for the values that name the coupling", "program": "dft", "known_error": "We have no test on such crystals, and in our tests on other compounds of early transition metals HSE06 was usually wider than the measured gap, mostly an edge of absorption, by 0.4 to 1.0 eV."}, "notes": ["The change that spin–orbit coupling makes to the gap is from HSE06 made self-consistent with it.", "Coordinates of k are in the reciprocal axes of the conventional cell."], "values": {"band_gap_eV": 0.54, "gap_type": "direct", "valence_top_at": "Γ", "conduction_bottom_at": "Γ", "least_direct_gap_eV": 0.54, "band_gap_with_spin_orbit_eV": 0.47, "least_direct_gap_with_spin_orbit_eV": 0.47}, "structure": {"origin_choice": 2, "cell": {"a": 3.521, "b": 3.928, "c": 9.026}, "sites": [["Ti", "2a", 0.25, 0.25, 0.0777], ["N", "2b", 0.25, 0.75, 0.0342], ["I", "2b", 0.25, 0.75, 0.6796]], "relaxed_in": "r²SCAN+rVV10", "starting_structure": "a measured one from the Crystallography Open Database"}, "ground_state": {"method": "r²SCAN+rVV10", "program": "dft", "energy_above_hull_meV_per_atom": 0, "band_gap_eV": 0.06, "band_gap_with_spin_orbit_eV": 0.0, "magnetic_order": "none"}, "notes_on_the_results": {"notes": ["The conduction bands are as low at the zone-boundary point k = (0, 0, 0.5), to within 0.01 eV."]}, "run_times": {"this_property": ["HSE06 single point with band energies, 2 runs (6 atoms, 120 k-points): 15 s (bands at 3 k-points) and 17 s (bands at 4 k-points) on 16 vCPUs (AMD EPYC).", "HSE06 single point (6 atoms, 120 k-points): 31 s on 16 vCPUs (AMD EPYC).", "HSE06+SOC single point (6 atoms, 120 k-points): 58 s on 16 vCPUs (AMD EPYC).", "HSE06+SOC single point with band energies (6 atoms, 120 k-points, bands at 4 k-points): 2.0 min on 16 vCPUs (AMD EPYC).", "Together these used 64 vCPU-minutes."]}}